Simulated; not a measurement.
{"formula": "EuTe", "space_group": "Fm-3m", "property": "sound speeds, the Debye temperature, and rough estimates of the thermal conductivity", "method": {"name": "Christoffel's equation for sound, starting from the crystal as relaxed in RPBE", "program": "dft", "run_in": "RPBE", "by_quantity": ["Debye temperature, longitudinal speed of sound, transverse speed of sound: RPBE, from the elastic constants"], "in_general": "The elastic constants, from strained cells in the ground state's own method, give the speeds and the Debye temperature. Cahill's model gives the conductivity of a glass, and Slack's formula a rough one for the crystal, with no scattering calculated and the anharmonicity guessed from Poisson's ratio. In our test on 51 measured crystals, with r²SCAN's elastic constants, Slack's was typically off by a factor of 2.6, either way. The ground state's own program gives the stresses. Our own scripts fit the elastic constants to them, and apply the published formulas.", "caveats": ["The ground state's runs didn't search the filling of the open d or f shell, so a state of lower energy, perhaps with a gap, may have been missed."]}, "values": {"longitudinal_sound_speed_of_a_polycrystal_in_km/s": 2.99, "shear_sound_speed_of_a_polycrystal_in_km/s": 1.82, "Debye_mean_of_the_sound_speeds_in_km/s": 1.98, "highest_sound_speed_in_any_direction_in_km/s": 3.41, "lowest_sound_speed_in_any_direction_in_km/s": 1.55, "acoustic_impedance_of_a_polycrystal_in_MRayl": 18.8, "Debye_temperature_from_the_elastic_constants_in_K": 177, "least_lattice_thermal_conductivity_at_300_K_by_Cahill's_model_in_W/(m_K)": 0.33, "lattice_thermal_conductivity_at_300_K_by_Slack's_formula_in_W/(m_K)": null}, "structure": {"cell": {"a": 6.658}, "sites": [["Eu", "4a", 0, 0, 0], ["Te", "4b", 0.5, 0.5, 0.5]], "relaxed_in": "RPBE", "starting_structure": "a measured one from the Crystallography Open Database"}, "notes_on_the_results": {"notes": ["Sound, from the elastic constants by the DFT code's RPBE: in a polycrystal 2.99 km/s lengthwise and 1.82 in shear, from a bulk modulus of 28.2 GPa, a shear modulus of 20.9 GPa and a density of 6.29 g/cm³. Its acoustic impedance is 18.8 MRayl.", "The three waves' speeds in km/s are 3.41, 1.55 and 1.55 along a. Over all directions they range from 1.55 to 3.41.", "Debye temperature: 177 K, from a mean speed of 1.98 km/s, which is over the single crystal's directions and weights the slowest waves most.", "Cahill's model gives 0.33 W/(m K) at 300 K for the conductivity that its lattice would have as a glass, which is roughly the least that it could have.", "In RPBE it is a metal, whose electrons carry and scatter heat, so Slack's estimate is left out."]}, "run_times": {"this_calculation": ["RPBE relaxation in a fixed cell for the elastic constants, 2 runs (2 atoms, 17×17×17 k-mesh, spin-polarised, 1 step): 60 to 89 s each on 16 vCPUs (Intel Xeon).", "RPBE relaxation in a fixed cell for the elastic constants (2 atoms, 17×17×17 k-mesh, spin-polarised, 1 step): 18 s on 4 vCPUs (Intel Xeon).", "Together these used 41 vCPU-minutes."]}}